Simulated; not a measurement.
{"formula": "Cs2NaTlAs2", "space_group": "Ibam", "property": "orbital make-up of the electronic states", "method": {"name": "r²SCAN+rVV10, with Löwdin's projections of the states", "program": "our DFT code", "known_error": "In our tests on 61 crystals, our DFT code and VASP agreed within 0.05 eV on a centre and 1 point on a share nine times in ten, but another choice of orbitals often changes a share by 10 to 60% of itself, and typically moves a centre by 0.1 eV, or by 0.3 for an early metal's d and 0.7 for a metal's p."}, "notes": ["Our DFT code projects the states on free atoms' orbitals, made orthogonal by Löwdin's method, and our own script averages over energy, so counts and shares are approximate.", "A shell's centre is the mean energy of the middle 80% of its filled states, over all its element's atoms, and its marks are the means around their 10% and 90% points. Its count includes its share of the bonds, so a formally empty shell has one too.", "Energies are from the valence-band top, and states are counted down to −17 eV. A shell may have gaps between its marks, so its centre is a mean and needn't be a level. Weight in a distant band can pull a mark far out, and the centre too.", "The shares of the highest filled and the lowest empty state are means over any states that are degenerate with them. Those within 0.3 eV can differ, since a flatter band nearby can outweigh that state.", "The rest of the states lies in shells that aren't named, such as most elements' outer s, or in no orbital, as between the atoms. At the lowest empty state it is so large that the named shells are a poor description. Most metals' empty p shells aren't projected on, so their neighbours' counts and shares take in part of that weight.", "The empty d shell of Cs isn't projected on, so the other atoms' shares take in part of that weight.", "These states are calculated without spin–orbit coupling, which would split Cs 5p and Tl 6p.", "The remaining notes are on the crystal's structure and ground state.", "Without spin–orbit coupling, a narrow gap in r²SCAN+rVV10 of a compound of Sb, Te, Hg or Tl can be too wide as well as too narrow."], "structure": {"cell": {"a": 6.972, "b": 16.516, "c": 6.986}, "sites": [["Cs", "8j", 0.2372, 0.1743, 0], ["Na", "4a", 0, 0, 0.25], ["Tl", "4b", 0.5, 0, 0.25], ["As", "8j", 0.2233, 0.4066, 0]], "relaxed_in": "r²SCAN+rVV10", "starting_structure": "a calculated one from the Open Quantum Materials Database"}, "values": {"filled_shells": {"Cs 5p": {"electrons_per_atom": 5.9, "centre_eV": -9.56, "lower_mark_eV": -10.1, "upper_mark_eV": -9.0}, "Tl 6s": {"electrons_per_atom": 1.3, "centre_eV": -6.18, "lower_mark_eV": -10.7, "upper_mark_eV": -5.4}, "Tl 6p": {"electrons_per_atom": 1.8, "centre_eV": null, "lower_mark_eV": null, "upper_mark_eV": -1.2}, "As 4s": {"electrons_per_atom": 1.7, "centre_eV": -9.56, "lower_mark_eV": -11.6, "upper_mark_eV": -6.6}, "As 4p": {"electrons_per_atom": 4.2, "centre_eV": -1.24, "lower_mark_eV": -3.9, "upper_mark_eV": -0.4}}, "shares_within_0.3_eV_of_the_valence_band_top_percent": {"As 4p": 93, "Tl 6p": 1, "the rest": 6}, "shares_within_0.3_eV_of_the_conduction_band_bottom_percent": {"As 4p": 46, "Tl 6s": 27, "As 4s": 1, "Tl 6p": 1, "the rest": 25}, "shares_of_the_highest_filled_state_percent": {"As 4p": 96, "the rest": 4}, "shares_of_the_lowest_empty_state_percent": {"As 4p": 31, "Tl 6s": 15, "As 4s": 11, "the rest": 44}}, "ground_state": {"method": "r²SCAN+rVV10", "program": "our DFT code", "energy_above_hull_meV_per_atom": 0, "magnetic_order": "none"}, "notes_on_the_results": {"notes": ["Part of Tl 6p lies far down, among the s bands, which pull its lower mark down to −10.3 eV, and can pull its centre too, which comes out at −4.05 eV, so neither is given as a value.", "The highest energy at which Cs 5p holds most of the states is −9.05 eV, with no empty range between that and the next filled states."]}, "run_times": {"this_property": ["Our DFT code, r²SCAN+rVV10 single point with density of states (12 atoms, 5×5×5 k-mesh, 9×9×9 k-mesh for the density of states): 38 s on 16 vCPUs (Intel Xeon)."]}}